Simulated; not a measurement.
{"formula": "Y3Co2Ge4", "space_group": "C2/m", "property": "phonon-limited electrical resistivity", "method": {"name": "An attempt at harmonic phonons and their coupling to the electrons by linear response in r²SCAN, without spin–orbit coupling, and then at the Boltzmann equation, whose result our own script scales to the converged plasma energy", "program": "dft", "known_error": "In our tests it gave 0.35 to 1.6 times the measured resistivities of 37 compounds, and typically 0.85 times."}, "notes": ["The remaining notes are on the crystal's structure and ground state.", "r²SCAN puts the magnetic metals Cr, Fe and Co too low in energy beside many of their compounds, so one that has been made can seem unstable, most of all where that element is among its competing phases.", "r²SCAN can give a metal moments that are too large, or that the real one lacks, and can choose the wrong order."], "caution": "Some of these results are doubtful; see the notes after them.", "structure": {"cell": {"a": 10.63, "b": 4.159, "c": 8.05, "beta": 107.89}, "sites": [["Y", "2a", 0, 0, 0], ["Y", "4i", 0.3753, 0, 0.3081], ["Co", "4i", 0.3111, 0, 0.6339], ["Ge", "4i", 0.098, 0, 0.4007], ["Ge", "4i", 0.29, 0, 0.9206]], "relaxed_in": "r²SCAN", "starting_structure": "a calculated one from the Materials Project"}, "values": {"resistivity_300K_microohm_cm": null}, "ground_state": {"method": "r²SCAN", "program": "dft", "energy_above_hull_meV_per_atom": 19, "magnetic_order": "antiferromagnetic"}, "notes_on_the_results": {"notes": ["No value is given. The ground state has moments, which a run in PBEsol didn't keep, and this calculation is of the crystal without them.", "The run's numbers follow all the same. They may be far off.", "The DFT code relaxed the crystal again in r²SCAN, where its volume is 1.1% smaller. Linear response gave its harmonic phonons and their coupling to the electrons, on a mesh that stands for a supercell 11 Å wide. The electrons' smearing of 0.4 eV, with which the phonons were calculated, can hide a weak charge-density wave. For the sums over the Fermi surface, the phonons and their coupling were interpolated onto a much denser mesh.", "By the Boltzmann equation, phonons give a perfect crystal 53.8 μΩ cm at 300 K, as the inverse of its mean conductivity. Its principal values are 42.0 at 19° to a, 42.9 along b and 115 at 37° to c.", "Carriers, in r²SCAN: a plasma energy of 2.76 eV, 0.55 states per eV per atom at the Fermi level, and a root mean square speed of 0.31 × 10⁶ m/s. The plasma energy is a root mean square over directions. Its principal values are 1.90 at 34° to c, 3.00 along b and 3.20 at 16° to a.", "Scattering: λ = 0.37, and λ_tr = 0.39 with each collision counted by how much it turns the current. Half of λ_tr comes from phonons under 17.1 meV. The lifetime, by Drude's formula, is 11.9 fs.", "In μΩ cm, the resistivity is 1207 λ_tr over the square of the plasma energy in eV, times 0.96 for how fully 300 K excites the phonons, and times 0.92 for the rest: the current favours the states that scatter least, and the bands change within kT of the Fermi level. With only the temperature and the phonons' excitation changed, as in Ziman's formula, it rises by 0.363% per K at 300 K, and falls to 8.17 μΩ cm at 77 K, where that formula errs high. Half of the resistivity at 77 K comes from phonons under 15.1 meV.", "The mean free path, weighted by the current, is 4.69 nm. A square wire 8 nm wide along b, the best of three directions at right angles, would have 60.3 μΩ cm, if its walls scatter every electron diffusely. Wires in other directions may differ: in our two tests on cubic metals, they gave up to 7% more in NiAl, and about twice as much in ReO₃.", "By Drude's formula, the resistivity is scaled from the plasma energy on the Fermi surface's mesh to the converged one. The mean free path isn't scaled, and its change with the mesh isn't given. With an eighth of the points on the mesh for the Fermi surface, the resistivity comes out within 1%, and the wire's differs by under 1%. The density of states on the mesh for the Fermi surface is 4% above the converged one, so λ is probably about as much too high. The figure that is given for the states at the Fermi level is the converged one, and not the mesh's. The phonons' own mesh wasn't refined. The phonons were calculated directly at none of the wavevectors that would double the primitive cell, so an instability there could be missed."]}, "run_times": {"this_property": ["r²SCAN single point (9 atoms, 60 k-points): 13 s on 4 vCPUs (Intel Xeon).", "r²SCAN single point (9 atoms, 576 k-points): 13 s on 16 vCPUs (AMD EPYC).", "r²SCAN relaxation (9 atoms, 240 k-points, 6 steps): 17 s on 16 vCPUs (Intel Xeon).", "r²SCAN DFPT electron–phonon coupling with its ground state, Boltzmann resistivity and Eliashberg equations (9 atoms, 243 k-points, 9-point q-mesh, 4,608-point fine k- and q-mesh): 88 min on 60 vCPUs (Intel Xeon).", "Together these used 88 vCPU-hours."]}}